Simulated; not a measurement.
{"formula": "Sc5AsS4", "space_group": "Immm", "property": "surface energy and work function", "of": {"face": "(0 1 1)", "terminations": ["S, with Sc at 0.50 Å, S at 1.00 Å, Sc at 1.51 Å, S at 2.02 Å, Sc at 2.53 Å and S at 3.02 Å beneath it as cut", "Sc, with As at 0.52 Å beneath it as cut"]}, "method": {"name": "r²SCAN on a slab", "program": "dft", "known_error": "In our r²SCAN tests, work functions were 0.2 eV too low on average and up to 0.7 (37 faces of 16 crystals), and five elements' mean surface energies within 21% of measurement; compounds' are untested."}, "notes": ["The surface stress is rough: in our test on one face of a metal, it went from 0.8 to 1.9 N/m with the mesh and the thickness.", "The cut breaks 16.7 Sc–S (2.62 to 2.63 Å), 2.8 Sc–As (2.63 Å) and 2.8 Sc–Sc (3.67 Å) bonds per nm², for the two new faces together.", "The slab's two sides differ, so its energy and stress are their means, and any pair of numbers is in the order of the terminations.", "The slab is bare and stoichiometric. A learned potential (PET-OMat) chose its cut and starting positions, from which r²SCAN relaxed it, with its middle held. A reconstruction may have been missed, and no other thickness was tried."], "structure": {"cell": {"a": 3.726, "b": 5.267, "c": 18.601}, "sites": [["Sc", "2a", 0, 0, 0], ["Sc", "4i", 0, 0, 0.2004], ["Sc", "4i", 0, 0, 0.3975], ["As", "2d", 0.5, 0, 0.5], ["S", "4j", 0.5, 0, 0.1011], ["S", "4j", 0.5, 0, 0.2984]], "relaxed_in": "r²SCAN", "starting_structure": "a calculated one from the Alexandria database", "slab": {"atoms": 30, "thickness_A": 15.2, "surface_cell": {"a": 3.73, "b": 9.84, "gamma": 79.1}}}, "values": {"mean_surface_energy_J_per_m2": 0.93, "work_function_eV": [3.59, 3.15], "mean_tensile_surface_stress_averaged_over_directions_N_per_m": 1.3, "outer_atoms_move_out_from_slab_middle_A": [{"S": -0.07}, {"Sc": -0.25}]}, "ground_state": {"method": "r²SCAN", "program": "dft", "energy_above_hull_meV_per_atom": 13, "magnetic_order": "none"}, "notes_on_the_results": {"notes": ["Another cut of this face gives 0.95 J/m²."]}, "run_times": {"this_property": ["The learned potential PET-OMat, first guess at the structure, which DFT may not use (10 atoms): 13 s on 4 vCPUs (AMD EPYC).", "The learned potential PET-OMat, screening and relaxations of candidate slabs, 3 runs (at most 112 atoms): from 24 s (1 face) to 99 s (14 faces) on 16 vCPUs (Intel Xeon), summing to 2.6 min.", "r²SCAN relaxation in a fixed cell, 6 runs (cell with vacuum): from 30 s (40 atoms, 35 k-points, 6 steps) to 95 s (60 atoms, 20 k-points, 6 steps) on 16 vCPUs (AMD EPYC), summing to 5.3 min.", "r²SCAN single point, 10 runs: from 19 s (10 atoms, 1,375 k-points) to 1.8 min (60 atoms, 48 k-points, cell with vacuum) on 16 vCPUs (AMD EPYC), summing to 9.8 min.", "Together these used 4.7 vCPU-hours.", "These runs were for 6 cuts of its faces together."]}}